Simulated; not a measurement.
{"formula": "V3WSe8", "space_group": "Cm", "property": "dielectric response", "method": {"name": "r²SCAN+U+rVV10 (U = 1 eV on V and 3 eV on W) finite displacements for the vibrations and the Born charges, by forces and Berry phases, and PBEsol+U (U = 2.4 eV on V and 6.2 eV on W) perturbation theory for the electronic permittivity, at 0 K, in its magnetic order", "program": "dft", "known_error": "In our tests on magnetic insulators, nearly all with a U, PBEsol's electronic permittivity on its own structures was typically 17% above the measured one (17 crystals, whose mean errors ran from 5 to 40%), and in CrN, where it stood in as it does here, both permittivities were about 35% above those of one measured film, but no tested crystal was made of layers or chains or had a moment on a 4d or 5d metal."}, "notes": ["The indices and the reflectance, at normal incidence, hold well below the gap and above the vibrations, and the polarisability is by Clausius and Mossotti's relation. A single permittivity is a mean over directions, and the single index and the reflectance follow from the mean electronic permittivity. The principal indices are listed lowest first, and the birefringence is their spread.", "Tensors have x along a and y in the plane of a and b, and a Born tensor is that of the atom at its site's listed position, with a row for each direction of the field. An element's sites are numbered in the structure's order.", "The listed frequencies are harmonic, at Γ and transverse, with each degenerate set given once. Stability away from Γ wasn't calculated.", "The static permittivity is for a cell that keeps its shape, so it leaves out any part from a piezoelectric strain.", "The values leave out spin–orbit coupling.", "The remaining notes are on the crystal's structure and ground state.", "r²SCAN+rVV10 can choose the wrong magnetic order, or give one to a crystal that really has none."], "caution": "Some of these results are doubtful; see the notes after them.", "values": {"static_permittivity": 24.0, "electronic_permittivity": 23.8, "ionic_permittivity": 0.18, "refractive_index": 4.88, "principal_refractive_indices": [3.074, 5.01, 6.068], "birefringence": 2.994, "reflectance_below_the_gap": 0.435, "electronic_polarisability_Å3_per_formula_unit": 52.7, "static_permittivity_tensor": [[10.1, 0, -4.1], [0, 25.4, 0], [-4.1, 0, 36.4]], "electronic_permittivity_tensor": [[10.1, 0, -4.1], [0, 25.1, 0], [-4.1, 0, 36.2]], "born_charges_e": [{"site": "V1", "mean": -0.14, "tensor": [[-0.12, 0, 0], [0, -0.22, 0], [-0.01, 0, -0.09]]}, {"site": "V2", "mean": -0.63, "tensor": [[-0.18, 0, 0.2], [0, -0.32, 0], [0.14, 0, -1.39]]}, {"site": "V3", "mean": -0.01, "tensor": [[0.23, 0, 0.07], [0, -0.08, 0], [0.05, 0, -0.17]]}, {"site": "W", "mean": 0.33, "tensor": [[0.14, 0, -0.16], [0, -0.14, 0], [-0.12, 0, 1.0]]}, {"site": "Se1", "mean": -0.02, "tensor": [[-0.08, 0, -0.08], [0, -0.13, 0], [-0.01, 0, 0.15]]}, {"site": "Se2", "mean": 0.17, "tensor": [[0.03, 0, 0.04], [0, 0.66, 0], [0.39, 0, -0.18]]}, {"site": "Se3", "mean": -0.01, "tensor": [[0.02, 0, -0.04], [0, -0.17, 0], [-0.23, 0, 0.12]]}, {"site": "Se4", "mean": 0.09, "tensor": [[-0.01, 0, -0.04], [0, 0.06, 0], [-0.15, 0, 0.21]]}, {"site": "Se5", "mean": 0.07, "tensor": [[-0.08, 0, -0.03], [0, 0.03, 0], [0.09, 0, 0.27]]}, {"site": "Se6", "mean": -0.07, "tensor": [[-0.14, 0, -0.01], [0, -0.21, 0], [0.13, 0, 0.15]]}, {"site": "Se7", "mean": 0.21, "tensor": [[0.21, 0, 0.07], [0, 0.65, 0], [-0.24, 0, -0.24]]}, {"site": "Se8", "mean": 0.01, "tensor": [[0, 0, -0.02], [0, -0.12, 0], [-0.04, 0, 0.16]]}], "infrared_active_frequencies_cm-1": [56, 65, 67, 76, 102, 107, 113, 132, 132, 136, 142, 151, 160, 162, 169, 171, 187, 188, 199, 207, 221, 241, 253, 256, 275, 277, 280, 290, 291, 297, 313, 322, 352], "permittivity_that_each_adds": [0.0, 0.05, 0.0, 0.03, 0.01, 0.02, 0.0, 0.01, 0.0, 0.0, 0.0, 0.0, 0.02, 0.0, 0.0, 0.0, 0.0, 0.0, 0.0, 0.0, 0.01, 0.0, 0.0, 0.0, 0.0, 0.02, 0.0, 0.0, 0.01, 0.0, 0.0, 0.0, 0.0], "other_optical_frequencies_cm-1": [], "highest_polar_longitudinal_frequency_cm-1": 352}, "structure": {"cell": {"a": 12.991, "b": 3.32, "c": 11.542, "beta": 98.62}, "sites": [["V", "2a", 0, 0, 0], ["V", "2a", 0.0006, 0, 0.5057], ["V", "2a", 0.5, 0, 0.2512], ["W", "2a", 0.5004, 0, 0.7443], ["Se", "2a", 0.1225, 0, 0.3556], ["Se", "2a", 0.1263, 0, 0.8549], ["Se", "2a", 0.3736, 0, 0.5577], ["Se", "2a", 0.3769, 0, 0.0639], ["Se", "2a", 0.6234, 0, 0.1054], ["Se", "2a", 0.6279, 0, 0.601], ["Se", "2a", 0.8743, 0, 0.8119], ["Se", "2a", 0.878, 0, 0.3147]], "relaxed_in": "r²SCAN+rVV10", "starting_structure": "a guess, made by putting other elements into another crystal's structure, and relaxing or resizing it with learned potentials"}, "ground_state": {"method": "r²SCAN+rVV10", "program": "dft", "energy_above_hull_meV_per_atom": 21, "magnetic_order": "antiferromagnetic"}, "notes_on_the_results": {"notes": ["In r²SCAN+rVV10 the gap is under 0.3 eV, so the crystal was relaxed again in r²SCAN+U+rVV10, with a U of 1 eV on V and 3 eV on W. These results are for that crystal, and the structure that is given is the one from which it began. The new cell is 1.5% larger, and its gap on the k-mesh is 0.49 eV.", "Perturbation theory here doesn't take r²SCAN with spin, so the electronic permittivity is PBEsol+U's, on the same structure. HSE06 gave no electronic permittivity. The response to a field didn't converge with the k-points of our usual mesh, and no finer one was run. So PBEsol stood in for HSE06, with a U of 2.4 eV on V and 6.2 eV on W. In our tests PBEsol+U's value was 8 to 34% above HSE06's in seven magnets, and 81% in one with a narrow gap, so it doesn't compare well with another crystal's in HSE06.", "Light that passes straight through the layers has indices of 5.010 and 6.068, which differ by 1.058.", "For a field straight across the layers the static permittivity is 9.47. Of the 0.18 that the ions add to the mean permittivity, 0.05 comes from the vibration at 65 cm⁻¹ (kinetic energy 63% Se and 27% W), 0.03 from that at 76 cm⁻¹ (79% Se and 20% V) and 0.02 from that at 107 cm⁻¹ (53% Se, 37% W and 10% V). The polar vibrations' mean frequency, weighted by what each adds and taken over inverse squares, is 94 cm⁻¹.", "The lowest optical vibration's kinetic energy is 62% Se, 26% W and 12% V, and the highest one's 73% V and 25% Se.", "With so narrow a gap the electronic permittivity can be far off.", "For comparison, the crystal was relaxed again and calculated wholly in PBEsol, with a U of 2.4 eV on V and 6.2 eV on W, without dispersion forces. Against the new cell's, its volume there is 1.1% smaller. Its gap on the k-mesh is then 0.31 eV. That gives a mean electronic permittivity of 22.61 and a static one of 23.0, with the lowest vibration at 53 cm⁻¹. That relaxation, and any run in PBEsol with phonons or Berry phases, count in this record's times, but not in its values.", "The remaining notes are on the crystal's structure and ground state.", "Calculated moments can open a gap as narrow as this crystal's in one that is really a metal, as r²SCAN's do in TaSe₂, though a real gap may also be wider."]}, "run_times": {"this_property": ["r²SCAN+U+rVV10 single point, 4 runs (24 atoms, spin-polarised): from 12 s (20 k-points, light settings) to 50 s (160 k-points) on 16 vCPUs, summing to 1.9 min.", "r²SCAN+U+rVV10 relaxation, 2 runs (24 atoms, spin-polarised): 63 s (40 k-points, 7 steps) and 2.1 min (96 k-points, 2 steps) on 16 vCPUs (Intel Xeon).", "r²SCAN+U+rVV10 search for the lowest filling of the orbitals (24 atoms, 10 k-points, spin-polarised, light settings): 7.5 min on 4 vCPUs (Intel Xeon).", "r²SCAN+U+rVV10 single point with band energies, 3 runs (24 atoms, 96 k-points, spin-polarised): from 83 s (bands at 15 k-points) to 4.0 min (bands at 68 k-points) on 16 vCPUs (Intel Xeon), summing to 9.5 min.", "r²SCAN+U+rVV10 finite-difference Γ-point phonons with their ground state (24 atoms, 96 k-points, spin-polarised): 1.8 h on 16 vCPUs (Intel Xeon).", "r²SCAN+U+rVV10 single point with Berry-phase polarisation, 25 runs (24 atoms, 363 k-points, spin-polarised): 2.9 to 15 min each on 16 vCPUs, summing to 2.7 h.", "r²SCAN+U+rVV10 single point with Berry-phase polarisation, 24 runs (24 atoms, 363 k-points, spin-polarised): 2.8 to 12 min each on 32 vCPUs, summing to 2.5 h.", "HSE06 single point (24 atoms, 20 k-points, spin-polarised): 24 min on 16 vCPUs (AMD EPYC).", "HSE06 DFPT permittivity and Born charges with their ground state (24 atoms, 20 k-points, spin-polarised): 6.7 h on 32 vCPUs (Intel Xeon).", "PBEsol+U single point, 8 runs (24 atoms, spin-polarised): from 10 s to 91 s (both of those: 40 k-points) on 16 vCPUs, summing to 6.1 min.", "PBEsol+U single point, 12 runs (24 atoms, 20 k-points, spin-polarised, light settings): 33 to 75 s each on 4 vCPUs, summing to 11 min.", "PBEsol+U search for the lowest filling of the orbitals (24 atoms, 10 k-points, spin-polarised, light settings): 2.4 min on 16 vCPUs (Intel Xeon).", "PBEsol+U search for the lowest filling of the orbitals, 2 runs (24 atoms, 10 k-points, spin-polarised, light settings): 83 s to 2.2 min each on 4 vCPUs (Intel Xeon).", "PBEsol+U single point with band energies, 7 runs (24 atoms, 96 k-points, spin-polarised): from 73 s (bands at 69 k-points) to 3.6 min (bands at 98 k-points) on 16 vCPUs, summing to 16 min.", "PBEsol+U DFPT permittivity and Born charges with their ground state (24 atoms, 96 k-points, further k-points of its own for the field's response, spin-polarised): 17 min on 16 vCPUs (Intel Xeon).", "PBEsol+U relaxation, 2 runs (24 atoms, spin-polarised): 60 s (40 k-points, 7 steps) and 65 s (96 k-points, 2 steps) on 16 vCPUs (Intel Xeon).", "PBEsol+U DFPT Γ-point phonons, permittivity and Born charges with their ground state (24 atoms, 96 k-points, further k-points of its own for the field's response, spin-polarised): 89 min on 16 vCPUs (Intel Xeon).", "Together these used 414 vCPU-hours."]}}